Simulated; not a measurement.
{"formula": "GeH3SBr3", "space_group": "Pc", "property": "refractive index and optical absorption", "method": {"name": "r²SCAN+rVV10 by independent particles, moved to HSE06's gap, without excitons, local fields, phonons or spin–orbit coupling", "program": "dft", "known_error": "In our tests on three crystals of molecules or rare-gas atoms the refractive index was 6 to 9% too high, partly because their relaxed cells are denser than the measured ones."}, "notes": ["The onsets rest on HSE06's gap, which is too narrow in such crystals, and leave out excitons, which lower a real edge and so take back much of that error, or reverse it. In our two tests, that gap lay 0.3 and 0.4 eV above the measured edge of absorption.", "If this is a halide perovskite, its gap with the coupling is far too narrow: in our tests by 0.5 eV with germanium, and in static cubic cells by 1.1 to 2.1 with tin and 1.5 with lead.", "Coordinates of k are in the reciprocal axes of the conventional cell."], "caution": "Some of these results are doubtful; see the notes after them.", "structure": {"cell": {"a": 5.643, "b": 7.684, "c": 8.108, "beta": 90.99}, "sites": [["Ge", "2a", 0, 0.2276, 0], ["H", "2a", 0.3367, 0.3926, 0.5753], ["H", "2a", 0.5252, 0.2266, 0.7116], ["H", "2a", 0.6901, 0.3948, 0.5685], ["S", "2a", 0.5133, 0.2752, 0.5453], ["Br", "2a", 0.0212, 0.0479, 0.6617], ["Br", "2a", 0.0189, 0.4474, 0.2396], ["Br", "2a", 0.5434, 0.2304, 0.9815]], "relaxed_in": "r²SCAN+rVV10", "starting_structure": "a calculated one from the Alexandria database"}, "values": {"refractive_index_at_long_wavelengths": 2.22, "electronic_permittivity": 4.94, "refractive_index_at_589_nm": 2.54, "refractive_index_at_589_nm_by_polarisation": {"along b": 2.39, "at 13° from c": 2.52, "at 14° from a": 2.69}, "birefringence_at_long_wavelengths": 0.124, "birefringence_at_589_nm": 0.299, "abbe_number": null, "onset_of_direct_absorption_at_1_per_μm_eV": 1.99, "onset_above_band_gap_eV": 0.09, "onset_of_direct_absorption_at_10_per_μm_eV": 2.78, "direct_absorption_at_589_nm_per_μm": 2.0, "efficiency_of_an_ideal_solar_cell_0.5_μm_thick_by_direct_absorption_percent": 22.0}, "ground_state": {"method": "r²SCAN+rVV10", "program": "dft", "energy_above_hull_meV_per_atom": 18, "magnetic_order": "none"}, "notes_on_the_results": {"notes": ["Every transition is moved up by 0.37 eV, which makes the least direct gap 1.90 eV, as in HSE06. That is also its band gap.", "The transition across r²SCAN+rVV10's least direct gap, at the zone-boundary point k = (0.5, 0, 0), is allowed: its Kane energy 2|p|²/m is 3.18 eV, as a mean over polarisations.", "Some polarisation reaches 1 per μm at 1.92 eV, and at 2.27 eV all of them do, a spread of 0.35 eV. The first polarisation lies at 22° from a and the last along b, 90° apart.", "Up to 9 eV, the mean ε₂, smoothed by 0.1 eV, has peaks of 3.9 at 3.6 eV and 6.8 at 6.3 eV.", "Light of 589 nm lies above the direct gap, so the index there is the real part of a complex one, which we haven't tested and which can change fast with the wavelength. The mean index rises by 0.1335 from 656 to 486 nm, for an Abbe number of 11.5, which doesn't count, since the crystal absorbs at or near those wavelengths.", "Sunlight (AM1.5G) offers 16.9 mA/cm² above the band gap of 1.90 eV, of which a film 500 nm thick on a mirror, with no reflection at its front, absorbs 14.9. With only the radiative loss of a perfect absorber with that gap, a film's efficiency would be 22.0%.", "The remaining notes are on the crystal's structure and ground state.", "The crystal's relaxation moved far from the starting structure.", "In our tests on crystals of molecules, so narrow a gap in r²SCAN+rVV10 was typically 25 to 40% narrower than HSE06's, which may itself be too narrow."]}, "run_times": {"this_property": ["HSE06 single point with band energies (16 atoms, 36 k-points, bands at 4 k-points): 20 s on 16 vCPUs (AMD EPYC).", "r²SCAN+rVV10 single point with independent-particle optics (16 atoms, 48 k-points, 24-point k-mesh for the optics, 111 bands, k·p interpolation between the k-points): 50 s on 4 vCPUs (Intel Xeon).", "r²SCAN+rVV10 single point with independent-particle optics (16 atoms, 48 k-points, 1 k-point for the optics, 27 empty bands): 39 s on 4 vCPUs (Intel Xeon).", "Together these used 11 vCPU-minutes."]}}